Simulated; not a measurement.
{"formula": "Ba2Zn4Sn3Bi", "space_group": "P-4m2", "property": "plasma frequency and Fermi velocity", "method": {"name": "r²SCAN", "program": "The DFT code and BoltzTraP2 26.3.1", "known_error": "In our tests on 28 metals, its plasma frequencies missed the measured ones by 13% in the median and were mostly too high, most of all in the magnets Fe and FeSn, at 1.7 and 2.6 times the measured."}, "notes": ["BoltzTraP2 interpolated the bands from 495 irreducible k-points. The sums over the Fermi surface are at 300 K, without spin–orbit coupling. The plasma frequency is Drude's, unscreened. All electrons are taken to have one mean free path λ, which isn't calculated. Correlations that make electrons heavier are left out.", "The remaining notes are on the crystal's structure and ground state.", "r²SCAN puts grey tin, the reference for Sn, about 0.1 eV per atom too far below white tin, the metal (against the real difference in Mehl et al., arXiv:2010.07168). So a metal's formation energy can be about 0.1 eV too high for each Sn atom, as our fit to measured intermetallics also finds, with a wide scatter. That changes its energy above the hull only where elemental Sn is a competing phase."], "values": {"plasma_frequency_eV": 4.08, "rms_fermi_velocity_1e5_m_per_s": 8.66, "resistivity_times_mean_free_path_1e-16_ohm_m2": 29.9, "lowest_plasma_frequency_eV": 1.29, "highest_plasma_frequency_eV": 4.92, "resistivity_times_mean_free_path_along_best_axis_1e-16_ohm_m2": 21.4, "resistivity_times_mean_free_path_along_worst_axis_1e-16_ohm_m2": 143}, "structure": {"cell": {"a": 4.871, "c": 11.118}, "sites": [["Ba", "2g", 0, 0.5, 0.2379], ["Zn", "1a", 0, 0, 0], ["Zn", "1b", 0.5, 0.5, 0], ["Zn", "2g", 0, 0.5, 0.6367], ["Sn", "1c", 0.5, 0.5, 0.5], ["Sn", "2g", 0, 0.5, 0.8753], ["Bi", "1d", 0, 0, 0.5]], "relaxed_in": "r²SCAN", "starting_structure": "a calculated one from the Alexandria database"}, "ground_state": {"method": "r²SCAN", "program": "dft", "energy_above_hull_meV_per_atom": 17, "magnetic_order": "none"}, "notes_on_the_results": {"notes": ["The plasma frequency is 4.92 eV in the ab plane and 1.29 along c, with a root mean square of 4.08. On their own k-mesh, these sums have 0.22 states per eV and atom at the Fermi level.", "The resistivity times λ is 21.4 × 10⁻¹⁶ Ω m² in the ab plane and 143 along c, with a harmonic mean of 29.9."]}, "run_times": {"this_property": ["r²SCAN single point with band energies (10 atoms, 192 k-points, bands at 40 k-points): 24 s on 4 vCPUs (AMD EPYC).", "r²SCAN single point with band energies, 6 runs (10 atoms, 192 k-points): from 14 s (bands at 90 k-points) to 45 s (bands at 320 k-points) on 16 vCPUs (AMD EPYC), summing to 2.7 min.", "BoltzTraP2, band interpolation and Boltzmann transport, 4 runs (10 atoms, 5 bands): from 7 s (40 irreducible k-points) to 9 s (495 irreducible k-points) on 4 vCPUs (AMD EPYC), summing to 32 s.", "Together these used 47 vCPU-minutes."]}}